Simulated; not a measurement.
{"formula": "SrPd2AlSn", "space_group": "P4/nmm", "property": "plasma frequency and Fermi velocity", "method": {"name": "r²SCAN", "program": "The DFT code and BoltzTraP2 26.3.1", "known_error": "In our tests on 28 metals, its plasma frequencies missed the measured ones by 13% in the median and were mostly too high, most of all in the magnets Fe and FeSn, at 1.7 and 2.6 times the measured."}, "notes": ["BoltzTraP2 interpolated the bands from 234 irreducible k-points. The sums over the Fermi surface are at 300 K, without spin–orbit coupling. The plasma frequency is Drude's, unscreened. All electrons are taken to have one mean free path λ, which isn't calculated. Correlations that make electrons heavier are left out."], "values": {"plasma_frequency_eV": 4.87, "rms_fermi_velocity_1e5_m_per_s": 5.75, "resistivity_times_mean_free_path_1e-16_ohm_m2": 12.7, "lowest_plasma_frequency_eV": 4.14, "highest_plasma_frequency_eV": 5.2, "resistivity_times_mean_free_path_along_best_axis_1e-16_ohm_m2": 10.8, "resistivity_times_mean_free_path_along_worst_axis_1e-16_ohm_m2": 19.5}, "structure": {"origin_choice": 2, "cell": {"a": 4.531, "c": 10.577}, "sites": [["Sr", "2c", 0.25, 0.25, 0.2495], ["Pd", "2a", 0.75, 0.25, 0], ["Pd", "2c", 0.25, 0.25, 0.6103], ["Al", "2b", 0.75, 0.25, 0.5], ["Sn", "2c", 0.25, 0.25, 0.8663]], "relaxed_in": "r²SCAN", "starting_structure": "a calculated one from the Open Quantum Materials Database"}, "ground_state": {"method": "r²SCAN", "program": "dft", "energy_above_hull_meV_per_atom": 108, "magnetic_order": "none"}, "notes_on_the_results": {"notes": ["The plasma frequency is 5.20 eV in the ab plane and 4.14 along c, with a root mean square of 4.87. On their own k-mesh, these sums have 0.60 states per eV and atom at the Fermi level.", "The resistivity times λ is 10.8 × 10⁻¹⁶ Ω m² in the ab plane and 19.5 along c, with a harmonic mean of 12.7."]}, "run_times": {"this_property": ["r²SCAN single point with band energies (10 atoms, 196 k-points, bands at 42 k-points): 25 s on 4 vCPUs (Intel Xeon).", "r²SCAN single point with band energies, 4 runs (10 atoms, 196 k-points): from 7 s (bands at 105 k-points) to 12 s (bands at 234 k-points) on 16 vCPUs (AMD EPYC), summing to 39 s.", "BoltzTraP2, band interpolation and Boltzmann transport, 3 runs (10 atoms, 8 bands): from 4 s (42 irreducible k-points) to 6 s (105 irreducible k-points) on 4 vCPUs (AMD EPYC), summing to 15 s.", "Together these used 13 vCPU-minutes."]}}